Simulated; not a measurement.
{"formula": "Nb2Ru5ZnB2", "space_group": "P4/mbm", "property": "optical response and colour of a metal", "method": {"name": "r²SCAN", "program": "dft", "known_error": "In our tests on 21 metals, its reflectance near 633 nm missed the measured one by 4 percentage points in the median, but by 19 to 28 in copper, TiN and AuAl₂, and in an earlier test by 38 in VN."}, "notes": ["The spectrum is that of independent particles, without local fields or spin–orbit coupling. The free electrons' damping isn't calculated, but taken as 0.1 eV. The transitions between bands are smeared by 0.1 eV, and their lifetimes, which would smooth peaks and dips, are left out.", "A reflectance is a flat surface's at normal incidence, and the colour is that of its mirror reflection in daylight. They and ε are means over polarisations. The film is free-standing and has that mean ε, and the sunlight is AM1.5G. The sphere is far smaller than the wavelength, and a value for a range is a mean over photon energy.", "The lowest plasmon is taken as the first energy at which ε₁ rises through zero with an ε₂ under 2, or under 5 if that zero is sharp. The strongest peak of energy loss can lie far higher. Over 8 eV ε₁ often grazes zero, so the plasmon can be many eV wide, and another zero could have counted. Its energy hasn't been tested against measurement."], "values": {"unscreened_plasma_energy_of_free_electrons_eV": 3.77, "least_unscreened_plasma_energy_over_polarisations_eV": 2.46, "polarisation_of_plasmon_and_onset": "along c", "lowest_plasmon_eV": 15.06, "interband_onset_eV": null, "reflectance_percent": {"450 nm": 55, "550 nm": 55, "633 nm": 56, "650 nm": 57}, "permittivity_at_633_nm": {"ε1": 10, "ε2": 29}, "interband_ε2": {"0.5 eV": 40, "0.75 eV": 19, "1 eV": 21, "1.25 eV": 27, "1.5 eV": 27, "2 eV": 28, "3 eV": 24, "5 eV": 12}, "colour_CIELAB": {"L*": 79, "a*": 0, "b*": 0, "C*": 0}, "sunlight_absorbed_by_an_opaque_piece_percent": 44, "daylight_through_a_10_nm_film_percent": 15, "width_of_hyperbolic_range_eV": 0.0, "absorption_of_a_small_sphere_in_water_um2_per_um3": {"400 to 700 nm": 8.4, "700 to 1350 nm": 3.6}, "mean_interband_ε2_from_800_to_2500_nm": 24}, "structure": {"cell": {"a": 9.217, "c": 3}, "sites": [["Nb", "4g", 0.176, 0.676, 0], ["Ru", "2c", 0, 0.5, 0.5], ["Ru", "8j", 0.0713, 0.2153, 0.5], ["Zn", "2a", 0, 0, 0], ["B", "4g", 0.374, 0.874, 0]], "relaxed_in": "r²SCAN", "starting_structure": "a calculated one from the Alexandria database"}, "ground_state": {"method": "r²SCAN", "program": "dft", "energy_above_hull_meV_per_atom": 0, "magnetic_order": "none"}, "notes_on_the_results": {"notes": ["The free electrons' plasma energy is 3.77 eV (2.5 across c and 5.5 along c). The plasmon is given for light polarised along c, where the crystal conducts best. That polarisation's ε₁ first rises through zero at 1.04 eV, but with an ε₂ of 12 that is too damped to count as a plasmon. The lowest zero that is sharp, or has little loss, is the plasmon at 15.06 eV.", "Up to 8 eV, the mean ε₂ of the transitions between bands has a local peak of 32 at 1.8 eV. For light polarised along c, the ε₂ of the transitions between bands is already over 1 at 0.3 eV, the lowest energy that is looked at, so no onset is given. A clear window, in which it stays under 1 just above the plasmon, is looked for only where the plasmon lies under 5 eV.", "The absorption of a small sphere of it in water has no strong, clear peak between 0.5 and 5 eV, but rises to 44 μm² per μm³ by 5 eV. The sphere's plasmon needs ε₁ near −3.5 and a small ε₂.", "From 0.62 eV to 1.04 eV, ε₁ is negative for one polarisation and positive for another, and that is the widest of several such stretches. But to count as hyperbolic it has to be larger in size than ε₂ in both, and no such range is 0.05 eV wide. Within that stretch it comes nearest at 0.91 eV, where ε is 22 + 27i across c and −12 + 14i along c."]}, "run_times": {"this_property": ["r²SCAN single point with independent-particle optics (20 atoms, 256 k-points, 280 bands, k·p interpolation between the k-points): 6.8 min on 4 vCPUs (Intel Xeon)."]}}